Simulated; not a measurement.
{"formula": "Cs2NaAlP2", "space_group": "Ibam", "property": "electric field gradients and quadrupole couplings", "method": {"name": "r²SCAN+rVV10", "program": "dft", "known_error": "In our tests on 74 crystals, 83 quadrupole couplings of various elements lay typically 10% from the measured ones, and within 25% four times in five, though small ones can be far off."}, "notes": ["The gradients are for atoms at rest. Vzz is the tensor's principal value of largest size. A coupling is the size of eQVzz/h, for the isotope's tabulated quadrupole moment Q (Stone, IAEA, INDC(NDS)-0833, 2021).", "The remaining notes are on the crystal's structure and ground state.", "The gap in r²SCAN+rVV10 is typically 20 to 30% too narrow, by our tests."], "caution": "Some of these results are doubtful; see the notes after them.", "structure": {"cell": {"a": 6.693, "b": 16.016, "c": 6.361}, "sites": [["Cs", "8j", 0.2256, 0.1764, 0], ["Na", "4a", 0, 0, 0.25], ["Al", "4b", 0.5, 0, 0.25], ["P", "8j", 0.1969, 0.4188, 0]], "relaxed_in": "r²SCAN+rVV10", "starting_structure": "a calculated one, made by putting other elements into a structure from the Materials Project or the Crystallography Open Database and relaxing it with the learned potential PET-OMat"}, "values": {"sites": {"Cs": {"Vzz_1e21_V_per_m2": -4.69, "asymmetry": 0.52, "isotope": "133Cs", "quadrupole_coupling_size_MHz": 0.389, "highest_NQR_line_MHz": 0.081}, "Na": {"Vzz_1e21_V_per_m2": 1.38, "asymmetry": 0.65, "isotope": "23Na", "quadrupole_coupling_size_MHz": 3.47, "highest_NQR_line_MHz": 1.85}, "Al": {"Vzz_1e21_V_per_m2": -0.23, "asymmetry": 0.87, "Vzz_axis": "along c", "isotope": "27Al", "quadrupole_coupling_size_MHz": 0.831, "highest_NQR_line_MHz": 0.225}, "P": {"Vzz_1e21_V_per_m2": -2.36, "asymmetry": 0.36}}}, "ground_state": {"method": "r²SCAN+rVV10", "program": "dft", "energy_above_hull_meV_per_atom": 0, "magnetic_order": "none"}, "notes_on_the_results": {"notes": ["By Löwdin's projections, Al's p orbital along the axis of Vzz holds 0.57 electrons, and the two across it 0.63 each on average. These counts move charge from anions to cations, so they compare only between sites with like neighbours, and to about 0.03 electron. In our tests an imbalance of under 0.2 electron followed the gradient poorly.", "Where the asymmetry is near 1, Vzz's sign and axis say little.", "The remaining notes are on the crystal's structure and ground state.", "The crystal's strongest bonds, judged by their lengths, formed layers before its relaxation, and now form a three-dimensional network."]}, "run_times": {"this_property": ["r²SCAN+rVV10 single point with electric field gradients (12 atoms, 120 k-points): 35 s on 4 vCPUs (Intel Xeon).", "r²SCAN+rVV10 single point (12 atoms, 120 k-points): 53 s on 4 vCPUs (Intel Xeon).", "Together these used 5.9 vCPU-minutes."]}}